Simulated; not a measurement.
{"formula": "CeZr2N4", "space_group": "R-3m", "property": "relaxed structure and formation energy", "method": {"name": "r²SCAN", "program": "dft", "known_error": "On compounds other than oxides and halides in our tests, it missed measured formation enthalpies by 0.06 eV per atom and volumes by 1.6% on average. Its competing phases and elements may have used any of our builds. Put on one zero, their energies agreed within 0.13 meV per atom in nine of ten, but about one magnetic run in fifty ended in another state."}, "notes": ["A learned potential took the relaxation's first steps, and DFT finished it. No distortion of lower symmetry was looked for, except any that an order of spins or orbitals brings, so the crystal may be unstable against one.", "The hull is built from a list of measured and predicted phases of these elements, in the same method. Most of those were relaxed by a learned potential and then loosely by DFT, which in a few left the potential's cell as it was.", "In our tests the cohesive energies of 22 transition metals missed by 0.4 eV per atom on average, and a compound carries its elements' errors in proportion.", "A label such as N1 counts that element's sites, in the structure's order.", "The formation energy is relative to fcc Ce, ω-Zr (lower in r²SCAN than its usual form) and N₂ molecules.", "The gap in r²SCAN is typically 20 to 30% too narrow, by our tests."], "values": {"formation_energy_eV_per_atom": -1.719, "energy_above_hull_meV_per_atom": 41, "cohesive_energy_eV_per_atom": 6.65, "band_gap_eV": 1.19, "gap_is_direct": true, "least_direct_gap_eV": 1.19, "density_g_per_cm3": 6.79, "volume_Å3_per_atom": 13.22, "magnetic_order": "none", "dimensions_of_bonding": 3, "is_polar": false, "nearest_neighbours_Å": {"Zr–N": 2.11, "Ce–N": 2.39}, "neighbours": {"Ce": "6 N at 2.39 Å, 6 Zr at 3.53 Å and 6 Ce at 3.57 Å [CeN₆ octahedron, angles 83 to 97°]", "Zr": "7 N (3 at 2.11, 1 at 2.21 and 3 at 2.64 Å), 9 Zr (3 at 3.35 and 6 at 3.57 Å) and 3 Ce at 3.53 Å", "N1": "4 Zr (3 at 2.11 and 1 at 2.21 Å)", "N2": "3 Ce at 2.39 Å and 3 Zr at 2.64 Å"}, "lowest_mixture_of_other_formulas": [{"formula": "CeZr4N6", "space_group": "Cmcm", "share_of_atoms": 0.786, "formation_energy_eV_per_atom": -1.889, "structure_is_from": "Alexandria"}, {"formula": "Ce3N4", "space_group": "R-3m", "share_of_atoms": 0.167, "formation_energy_eV_per_atom": -1.582, "structure_is_by_analogy": true}, {"formula": "N2", "space_group": "Pa-3", "share_of_atoms": 0.048, "formation_energy_eV_per_atom": -0.016, "structure_is_from": "the Materials Project"}], "energy_above_that_mixture_meV_per_atom": 29}, "structure": {"cell": {"a": 3.573, "c": 25.105}, "sites": [["Ce", "3a", 0, 0, 0], ["Zr", "6c", 0, 0, 0.2193], ["N", "6c", 0, 0, 0.1315], ["N", "6c", 0, 0, 0.3817]], "relaxed_in": "r²SCAN", "before_relaxation": {"source": "a calculated one, made by putting other elements into a structure from the Materials Project or the Crystallography Open Database and relaxing it with the learned potential PET-OMat", "space_group": "R-3m", "cell": {"a": 3.58, "c": 25.208}, "sites": [["Ce", "3a", 0, 0, 0], ["Zr", "6c", 0, 0, 0.2194], ["N", "6c", 0, 0, 0.1314], ["N", "6c", 0, 0, 0.3818]]}}, "notes_on_the_results": {"notes": ["Through its 6 N, Ce shares edges with 6 Ce and 6 Zr, and corners with 6 Zr. Through its 7 N, Zr shares edges with 3 Ce and 9 Zr, and corners with 3 Ce.", "The crystal lies 41 meV per atom above another structure of this formula, one from Alexandria in space group Cmcm. That structure has a formation energy of −1.760 eV per atom and 13.2 Å³ per atom, and is listed with 14 atoms in its primitive cell. On its own mesh of k-points, that structure's gap is 0.1 eV in r²SCAN (a full calculation, which looks between those k-points, may find it up to 1 eV narrower, or closed).", "No moments survive from a start with parallel spins.", "The band gap is direct, at Γ."]}, "run_times": {"relaxation_and_ground_state": ["r²SCAN single point, 2 runs (7 atoms): 6 s (100 k-points, spin-polarised) and 7 s (512 k-points) on 4 vCPUs (Intel Xeon 6975P-C).", "r²SCAN relaxation (7 atoms, 100 k-points, 6 steps): 8 s on 4 vCPUs (Intel Xeon 6975P-C).", "r²SCAN single point with band energies, 2 runs (7 atoms, 100 k-points): 7 s (bands at 3 k-points) and 10 s (bands at 94 k-points) on 4 vCPUs (Intel Xeon).", "Together these used 2.5 vCPU-minutes."]}}